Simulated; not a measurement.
{"formula": "Zn", "space_group": "P6_3/mmc", "property": "sound speeds, the Debye temperature, and rough estimates of the thermal conductivity", "method": {"name": "Christoffel's equation for sound, starting from the crystal as relaxed in vdW-DF3-opt2", "program": "VASP 6.6.1", "run_in": "vdW-DF3-opt2", "by_quantity": ["Debye temperature, longitudinal speed of sound, transverse speed of sound: vdW-DF3-opt2, from the elastic constants"], "in_general": "The elastic constants, from strained cells in the ground state's own method, give the speeds and the Debye temperature. Cahill's model gives the conductivity of a glass, and Slack's formula a rough one for the crystal, with no scattering calculated and the anharmonicity guessed from Poisson's ratio. In our test on 51 measured crystals, with r²SCAN's elastic constants, Slack's was typically off by a factor of 2.6, either way. The ground state's own program gives the stresses. Our own scripts fit the elastic constants to them, and apply the published formulas."}, "values": {"longitudinal_sound_speed_of_a_polycrystal_in_km/s": 4.0, "shear_sound_speed_of_a_polycrystal_in_km/s": 2.28, "Debye_mean_of_the_sound_speeds_in_km/s": 2.38, "highest_sound_speed_in_any_direction_in_km/s": 5.18, "lowest_sound_speed_in_any_direction_in_km/s": 1.86, "acoustic_impedance_of_a_polycrystal_in_MRayl": 28.9, "Debye_temperature_from_the_elastic_constants_in_K": 287, "least_lattice_thermal_conductivity_at_300_K_by_Cahill's_model_in_W/(m_K)": 0.73, "lattice_thermal_conductivity_at_300_K_by_Slack's_formula_in_W/(m_K)": null}, "structure": {"cell": {"a": 2.593, "c": 5.167}, "sites": [["Zn", "2c", "1/3", "2/3", 0.25]], "relaxed_in": "vdW-DF3-opt2", "starting_structure": "a measured one from the Crystallography Open Database"}, "notes_on_the_results": {"notes": ["Sound, from the elastic constants by VASP's vdW-DF3-opt2: in a polycrystal 4.00 km/s lengthwise and 2.28 in shear, from a bulk modulus of 65.6 GPa, a shear modulus of 37.6 GPa and a density of 7.22 g/cm³. Its acoustic impedance is 28.9 MRayl.", "The three waves' speeds in km/s are 5.18, 3.10 and 1.86 along a; 2.70, 1.86 and 1.86 along c. Over all directions they range from 1.86 to 5.18.", "Debye temperature: 287 K, from a mean speed of 2.38 km/s, which is over the single crystal's directions and weights the slowest waves most.", "Cahill's model gives 0.73 W/(m K) at 300 K for the conductivity that its lattice would have as a glass, which is roughly the least that it could have.", "In vdW-DF3-opt2 it is a metal, whose electrons carry and scatter heat, so Slack's estimate is left out."]}, "run_times": {"this_calculation": ["The learned potential PET-OMat, finite-difference Hessian to precondition DFT's relaxation, 4 runs (2 atoms): 1 to 9 s each on 4 vCPUs (AMD EPYC), summing to 20 s.", "VASP, vdW-DF3-opt2 relaxation in a fixed cell for the elastic constants, 4 runs (2 atoms, 15,376 k-points): from 46 s (1 step) to 4.7 min (2 steps) on 16 vCPUs, summing to 10 min.", "Together these used 2.7 vCPU-hours."]}}